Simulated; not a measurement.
{"formula": "Sc4Ru2GaSn", "space_group": "R-3m", "property": "electric field gradients and quadrupole couplings", "method": {"name": "r²SCAN", "program": "dft", "known_error": "In our tests on 74 crystals, 83 quadrupole couplings of various elements lay typically 10% from the measured ones, and within 25% four times in five, though small ones can be far off."}, "notes": ["The gradients are for atoms at rest. Vzz is the tensor's principal value of largest size. A coupling is the size of eQVzz/h, for the isotope's tabulated quadrupole moment Q (Stone, IAEA, INDC(NDS)-0833, 2021). A site's number counts its element's sites in the structure's order.", "Spin–orbit coupling is left out, which can move the gradients at and beside Sn. In our tests it moved some heavy elements' by next to nothing, and Bi's in Bi₂Se₃ by over half."], "caution": "Some of these results are doubtful; see the notes after them.", "values": {"sites": {"Sc1": {"Vzz_1e21_V_per_m2": 0.2, "asymmetry": 0.0, "isotope": "45Sc", "quadrupole_coupling_size_MHz": 1.08, "highest_NQR_line_MHz": 0.231}, "Sc2": {"Vzz_1e21_V_per_m2": -0.15, "asymmetry": 0.0, "isotope": "45Sc", "quadrupole_coupling_size_MHz": 0.78, "highest_NQR_line_MHz": 0.167}, "Ru": {"Vzz_1e21_V_per_m2": -0.28, "asymmetry": 0.0, "isotope": "101Ru", "quadrupole_coupling_size_MHz": 3.17, "highest_NQR_line_MHz": 0.951}, "Ga": {"Vzz_1e21_V_per_m2": -0.12, "asymmetry": 0.0, "Vzz_axis": "along c (towards a neighbouring Sc)", "isotope": "69Ga", "quadrupole_coupling_size_MHz": 0.491, "highest_NQR_line_MHz": 0.246}, "Sn": {"Vzz_1e21_V_per_m2": 0.57, "asymmetry": 0.0}}}, "structure": {"cell": {"a": 4.68, "c": 23.021}, "sites": [["Sc", "6c", 0, 0, 0.121], ["Sc", "6c", 0, 0, 0.3717], ["Ru", "6c", 0, 0, 0.2499], ["Ga", "3a", 0, 0, 0], ["Sn", "3b", 0, 0, 0.5]], "relaxed_in": "r²SCAN", "starting_structure": "a calculated one from the Alexandria database"}, "ground_state": {"method": "r²SCAN", "program": "dft", "energy_above_hull_meV_per_atom": 93, "magnetic_order": "none"}, "notes_on_the_results": {"notes": ["By Löwdin's projections, Ga's p orbital along the axis of Vzz holds 0.93 electrons, and the two across it 0.92 each on average. These counts move charge from anions to cations, so they compare only between sites with like neighbours, and to about 0.03 electron. In our tests an imbalance of under 0.2 electron followed the gradient poorly.", "At Sc1, Sc2, Ru and Sn, a coarser mesh of k-points may change the gradient by up to a quarter, or by 0.04 × 10²¹ V/m² where it is small."]}, "run_times": {"this_property": ["r²SCAN single point with electric field gradients (8 atoms, 2,916 k-points): 12 s on 16 vCPUs (AMD EPYC).", "r²SCAN single point with electric field gradients (8 atoms, 1,372 k-points): 22 s on 4 vCPUs (AMD EPYC).", "r²SCAN single point (8 atoms, 784 k-points): 23 s on 4 vCPUs (AMD EPYC).", "Together these used 6.2 vCPU-minutes."]}}